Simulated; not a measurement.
{"formula": "Hf4Co4Si7", "space_group": "I4/mmm", "property": "optical response and colour of a metal", "method": {"name": "r²SCAN", "program": "dft", "known_error": "In our tests on 21 metals, its reflectance near 633 nm missed the measured one by 4 percentage points in the median, but by 19 to 28 in copper, TiN and AuAl₂, and in an earlier test by 38 in VN."}, "notes": ["The spectrum is that of independent particles, without local fields or spin–orbit coupling. The free electrons' damping isn't calculated, but taken as 0.1 eV. The transitions between bands are smeared by 0.1 eV, and their lifetimes, which would smooth peaks and dips, are left out.", "A reflectance is a flat surface's at normal incidence, and the colour is that of its mirror reflection in daylight. They and ε are means over polarisations. The film is free-standing and has that mean ε, and the sunlight is AM1.5G. The sphere is far smaller than the wavelength, and a value for a range is a mean over photon energy.", "The lowest plasmon is taken as the first energy at which ε₁ rises through zero with an ε₂ under 2, or under 5 if that zero is sharp. The strongest peak of energy loss can lie far higher. Over 8 eV ε₁ often grazes zero, so the plasmon can be many eV wide, and another zero could have counted. Its energy hasn't been tested against measurement."], "values": {"unscreened_plasma_energy_of_free_electrons_eV": 2.19, "least_unscreened_plasma_energy_over_polarisations_eV": 1.72, "polarisation_of_plasmon_and_onset": "along c", "lowest_plasmon_eV": 20.11, "interband_onset_eV": null, "reflectance_percent": {"450 nm": 45, "550 nm": 45, "633 nm": 47, "650 nm": 47}, "permittivity_at_633_nm": {"ε1": 4.5, "ε2": 17}, "interband_ε2": {"0.5 eV": 78, "0.75 eV": 51, "1 eV": 33, "1.25 eV": 26, "1.5 eV": 19, "2 eV": 16, "3 eV": 15, "5 eV": 12}, "colour_CIELAB": {"L*": 73, "a*": 1, "b*": 0, "C*": 1}, "sunlight_absorbed_by_an_opaque_piece_percent": 48, "daylight_through_a_10_nm_film_percent": 29, "width_of_hyperbolic_range_eV": 0.0, "absorption_of_a_small_sphere_in_water_um2_per_um3": {"400 to 700 nm": 13, "700 to 1350 nm": 6.3}, "mean_interband_ε2_from_800_to_2500_nm": 38}, "structure": {"cell": {"a": 12.778, "c": 5.001}, "sites": [["Hf", "8h", 0.3624, 0.3624, 0], ["Hf", "8i", 0.1968, 0, 0], ["Co", "16k", 0.1479, 0.6479, 0.25], ["Si", "4e", 0, 0, 0.2489], ["Si", "8h", 0.2107, 0.2107, 0], ["Si", "8i", 0.4079, 0, 0], ["Si", "8j", 0.1971, 0.5, 0]], "relaxed_in": "r²SCAN", "starting_structure": "a calculated one from the Materials Project"}, "ground_state": {"method": "r²SCAN", "program": "dft", "energy_above_hull_meV_per_atom": 0, "magnetic_order": "none"}, "notes_on_the_results": {"notes": ["The DFT code found the electrons' ground state again for the spectrum, with its own PAW datasets, at the structure that an earlier build had relaxed. The spectrum's ε₁ includes, at each photon energy, the part from the empty bands above those that are summed, and from the atoms' cores where their datasets allow that.", "The free electrons' plasma energy is 2.19 eV (1.7 across c and 2.9 along c). The plasmon is given for light polarised along c, where the crystal conducts best. That polarisation's ε₁ first rises through zero at 1.47 eV, but with an ε₂ of 15 that is too damped to count as a plasmon. The lowest zero that is sharp, or has little loss, is the plasmon at 20.11 eV.", "Up to 8 eV, the mean ε₂ of the transitions between bands has a local peak of 13 at 6.2 eV. For light polarised along c, the ε₂ of the transitions between bands is already over 1 at 0.3 eV, the lowest energy that is looked at, so no onset is given. A clear window, in which it stays under 1 just above the plasmon, is looked for only where the plasmon lies under 5 eV.", "At 633 nm, depending on the polarisation, it reflects 50% across c and 40% along c, a contrast of 10 points.", "The absorption of a small sphere of it in water has no strong, clear peak between 0.5 and 5 eV, but rises to 33 μm² per μm³ by 5 eV. The sphere's plasmon needs ε₁ near −3.5 and a small ε₂.", "From 0.3 eV, the lowest energy that is looked at, to 0.85 eV, ε₁ is negative for one polarisation and positive for another, and that is the widest of several such stretches. But to count as hyperbolic it has to be larger in size than ε₂ in both, and no such range is 0.05 eV wide. Within that stretch it comes nearest at 0.32 eV, where ε is 40 + 104i across c and −91 + 150i along c."]}, "run_times": {"this_property": ["r²SCAN single point with independent-particle optics (30 atoms, 160 k-points, 209 empty bands, k·p interpolation between 80 of the k-points): 2.5 min on 16 vCPUs (Intel Xeon)."]}}